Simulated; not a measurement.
{"formula": "Ni15Al4Ge", "space_group": "P4/mmm", "property": "magnetic ground state among collinear orders", "method": {"name": "r²SCAN", "program": "dft", "known_error": "On metals of V to Ni other than oxides and halides in our tests, it told rightly whether a magnet has a net moment or is an antiferromagnet in 82 of 96, made strong magnets' net moments 14% too large on average, and gave moments to 13 of 22 that have no magnetic order. Its competing phases and elements may have used any of our builds. Put on one zero, their energies agreed within 0.13 meV per atom in nine of ten, but about one magnetic run in fifty ended in another state."}, "notes": ["The moments are spins alone, and a site's is that within a sphere whose radius is about 0.4 of its atom's shortest bond.", "A label such as Ni1 counts that element's sites, in the structure's order.", "Moments that are too large can reverse the polarisation's sign, as they do in iron.", "In our tests r²SCAN made most magnetic metals' net moments too large, a few by over half. A weak moment can be several times too large, and even a large one may not be real."], "caution": "Some of these results are doubtful; see the notes after them.", "structure": {"cell": {"a": 3.526, "c": 17.654}, "sites": [["Ni", "1a", 0, 0, 0], ["Ni", "2e", 0, 0.5, 0.5], ["Ni", "2g", 0, 0, 0.1998], ["Ni", "2g", 0, 0, 0.4001], ["Ni", "4i", 0, 0.5, 0.1002], ["Ni", "4i", 0, 0.5, 0.3003], ["Al", "2h", 0.5, 0.5, 0.2008], ["Al", "2h", 0.5, 0.5, 0.4001], ["Ge", "1c", 0.5, 0.5, 0]], "relaxed_in": "r²SCAN", "starting_structure": "a calculated one from the Materials Project"}, "values": {"magnetic_order": "ferromagnetic", "kind_of_order_is_decided_in_this_method": false, "net_moment_μB_per_formula_unit": 3.99, "magnetisation_T": 0.21, "site_moments_μB": {"Ni1": 0.18, "Ni2": 0.36, "Ni3": 0.35, "Ni4": 0.36, "Ni5": 0.26, "Ni6": 0.37, "Al1": -0.03, "Al2": -0.03}, "spin_polarisation_at_fermi_level_percent": -64, "list_of_orders": [{"order": "parallel spins", "energy_meV_per_magnetic_atom": 0}, {"order": "spins opposed in none of the Ni4–Ni4 pairs at 3.53 Å and 1/5 of the Ni5–Ni5 pairs at 3.53 Å (0.3 μB on only 93% of the Ni)", "energy_meV_per_magnetic_atom": 1.9}, {"order": "spins opposed in 1/5 of the Ni4–Ni4 pairs at 3.53 Å and 1/5 of the Ni5–Ni5 pairs at 3.53 Å (0.4 μB on only 4/5 of the Ni)", "energy_meV_per_magnetic_atom": 7.0}]}, "ground_state": {"method": "r²SCAN", "program": "dft", "energy_above_hull_meV_per_atom": 1}, "notes_on_the_results": {"notes": ["By their coarse meshes of k-points, the list's energies can be several meV off.", "The polarisation is averaged over about 0.1 eV, and is negative since it favours the minority spin.", "The magnetic order is undecided, since the lowest states are too close to rank with confidence. One of them has opposed spins and no net moment, and the values are for another. DFT often gives a metal weak moments that the real one lacks, so this one's may not be real.", "This is the lowest state found from 45 collinear starts. The list's distances and energies, per magnetic atom, are from rougher runs with fewer k-points, on the structure relaxed from parallel spins. With the full k-points, and relaxed only where that promised a gain, the best other state lies 1.7 meV per magnetic atom higher. The list leaves out the state without moments, which lies at +22. The atoms that count as magnetic here are 93% of the Ni."]}}